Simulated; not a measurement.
{"formula": "CoRe2O8", "space_group": "P-3m1", "property": "magnetocrystalline anisotropy and orbital moments", "method": {"name": "r²SCAN with spin–orbit coupling, by second variation with a local stand-in for r²SCAN's exchange–correlation kernel in the spins' response", "program": "dft", "known_error": "On insulators with first-row d³ or high-spin d⁵ ions in our tests, it missed the measured anisotropy by up to 0.35 meV per magnetic atom."}, "notes": ["These values belong to the calculated collinear order, which may well not be the real one, and another order would have others.", "The finest k-mesh has 2,688 points, with 100 empty bands and a smearing of 0.1 eV.", "An element's sites are numbered as they come in the structure.", "The remaining notes are on the crystal's structure and ground state.", "In our tests on oxides, the gap in r²SCAN with a U missed measured ones by 0.5 eV on average, and was about as often too wide as too narrow.", "r²SCAN+U+rVV10 can choose the wrong magnetic order, or give one to a crystal that really has none."], "caution": "Some of these results are doubtful; see the notes after them.", "values": {"anisotropy_constant_MJ_per_m3": null}, "structure": {"cell": {"a": 5.749, "c": 5.901}, "sites": [["Co", "1a", 0, 0, 0], ["Re", "2d", "1/3", "2/3", 0.291], ["O", "2d", "1/3", "2/3", 0.581], ["O", "6i", 0.1692, 0.8308, 0.195]], "relaxed_in": "r²SCAN+U+rVV10 (U = 2.3 eV on Co)", "starting_structure": "a calculated one from the Materials Project"}, "ground_state": {"method": "r²SCAN+U+rVV10", "program": "dft", "energy_above_hull_meV_per_atom": 0, "magnetic_order": "ferromagnetic", "kind_of_order_is_decided_in_this_method": false}, "notes_on_the_results": {"notes": ["None of the figures below is given as a value, since r²SCAN loses the gap that the crystal has in its ground state.", "Spin–orbit coupling is added to the collinear state by second variation. In r²SCAN the spin moments within atomic spheres are Co 2.62, O2 0.05 μB. This calculation leaves out the U, so its moments and gap differ from the ground state's. The net spin moment gives μ₀M = 0.21 T.", "The easy axis comes out as c. Spins at right angles to it, along a, cost 3.89 meV per magnetic atom more, so K = 3.69 MJ/m³, to within about 0.17 from the k-points and their smearing.", "Orbital moments within atomic spheres, in second variation, with the spins along c and then along a, and positive where parallel to the atom's spin: Co 0.287 and 0.120 μB.", "The remaining notes are on the crystal's structure and ground state.", "The magnetic order is undecided, since the lowest states are too close to rank with confidence.", "The gap depends on the order: in r²SCAN+U+rVV10 and on the same k-points, another state, with opposed spins and no net moment, has a gap that is 0.07 eV wider."]}, "run_times": {"this_property": ["r²SCAN single point with force-theorem magnetic anisotropy (11 atoms, 4×4×4 k-mesh, spin-polarised): 24 s on 4 vCPUs (AMD EPYC).", "r²SCAN single point with force-theorem magnetic anisotropy, 2 runs (11 atoms, 336 k-points, spin-polarised): 20 s and 81 s (2,688-point k-mesh for the non-self-consistent bands) on 16 vCPUs (AMD EPYC).", "pymatgen, Ewald sums of magnetic dipoles: 1 s on 4 vCPUs (Intel Xeon).", "Together these used 29 vCPU-minutes."]}}